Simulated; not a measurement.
{"material": "amorphous Hf₂Sc₂O₇ on GaP", "family": "amorphous insulators on silicon, germanium and other cubic channels", "design": {"channel": "GaP", "host": "Hf", "guest": "Sc", "share": 0.5, "nitrogen": 0}, "what": "one cell of amorphous Hf₂Sc₂O₇", "formula": "Hf18Sc18O63", "method": "Quenched from the melt with the learned potential PET-MAD, which also gave the vibrations, and relaxed with its cell in r²SCAN (our DFT code). The gap with vibrations is from one snapshot, so its difference from the gap at rest is noisy. A gap is at Γ. It passes over one filled level for every 20 anions, and up to as many empty ones that are spread over fewer than ten atoms. The optical permittivity is from r²SCAN in VASP.", "check_against_measurements": {"summary": "This method failed its check, against internal photoemission from one group on 12 channels and photoemission from seven groups on silicon. Between channels, a change in the insulator's conduction edge over the channel's valence edge was 0.68 eV off (root mean square), where 0.5 was allowed and predicting no change gives 0.70. A change of insulator was 0.69 eV off for electrons, against 0.64, and 0.87 for holes, against 0.92. Without silica, both were about twice as far off as predicting no change. Against internal photoemission, the conduction edges of insulators other than silica lay 0.5 eV too low on silicon, on average, and 0.5 eV too high on germanium. Barriers for holes were 0.7 eV too high on average, and Al₂O₃'s and HfO₂'s on silicon 0.9 to 2.3 eV too high. Nine of the alloy channels weren't compared, SiGe among them. The channel's gap, which the barrier for electrons subtracts, is unchecked, as are the density, the permittivity and the bonds.", "properties": {}}, "caveats": ["By our own rule, a cell is partly crystallised if its cations' strongest Bragg peak is over half a perfect crystal's. Glassy ones have 0.15 to 0.4 of it, and some lie between.", "The hybrid's gaps of these glasses can miss those of real films by about 2 eV either way. Silica's is 9.9 eV against a measured 8.9 (Afanas'ev and Stesmans, 2000)."], "quench_ps": 14.4, "partly_crystallised": false, "density_g_cm3": 6.535, "optical_permittivity_zz": 4.094, "gap_ev": {"r2scan": 4.491, "hse06": 5.66, "dielectric_dependent_pbe0": 6.364, "dielectric_dependent_pbe0_with_vibrations": 6.021}, "cations": {"Hf": {"anions_around": 6.333, "median_bond_angstrom": 2.094}, "Sc": {"anions_around": 5.944, "median_bond_angstrom": 2.113}}, "largest_force_left_ev_angstrom": 0.049, "structure_from_learned_potential": {"lattice_angstrom": [[10.853, 0.0, 0.0], [0.0, 10.853, 0.0], [0.0, 0.0, 10.853]], "sites_fractional": [["O", 0.4272, 0.1258, 0.9282], ["Sc", 0.5882, 0.6511, 0.9891], ["O", 0.8008, 0.1208, 0.9626], ["O", 0.18, 0.5103, 0.2259], ["Sc", 0.1372, 0.8483, 0.145], ["Sc", 0.3291, 0.4347, 0.8243], ["O", 0.7635, 0.4269, 0.4361], ["Sc", 0.6254, 0.3512, 0.7178], ["O", 0.7316, 0.9067, 0.878], ["O", 0.9451, 0.4478, 0.2376], ["Hf", 0.6841, 0.0701, 0.506], ["O", 0.871, 0.7045, 0.3836], ["O", 0.7217, 0.7396, 0.0945], ["O", 0.6769, 0.5146, 0.6476], ["O", 0.1623, 0.7149, 0.807], ["Hf", 0.8116, 0.5678, 0.7805], ["Hf", 0.6263, 0.0665, 0.8839], ["Hf", 0.6502, 0.8272, 0.7134], ["O", 0.3383, 0.8164, 0.5127], ["Hf", 0.9701, 0.1121, 0.0265], ["O", 0.6496, 0.6823, 0.8201], ["O", 0.0202, 0.0062, 0.4987], ["Sc", 0.7144, 0.0851, 0.1799], ["Hf", 0.2454, 0.1068, 0.9075], ["O", 0.6167, 0.2531, 0.8754], ["O", 0.7152, 0.4992, 0.9337], ["O", 0.5794, 0.7384, 0.5602], ["O", 0.3907, 0.4171, 0.2448], ["O", 0.7129, 0.1683, 0.3477], ["Sc", 0.0706, 0.3721, 0.1223], ["Sc", 0.9016, 0.8619, 0.5472], ["O", 0.5451, 0.9967, 0.7308], ["Hf", 0.8695, 0.3461, 0.5763], ["O", 0.2755, 0.9637, 0.7938], ["O", 0.3991, 0.3856, 0.0001], ["O", 0.2261, 0.7067, 0.0489], ["O", 0.9149, 0.5297, 0.5942], ["O", 0.1552, 0.2, 0.092], ["O", 0.0404, 0.2937, 0.643], ["Sc", 0.2391, 0.1493, 0.2498], ["Sc", 0.4917, 0.243, 0.0605], ["Hf", 0.4914, 0.827, 0.3977], ["Hf", 0.0169, 0.6219, 0.2965], ["O", 0.0586, 0.1351, 0.8678], ["O", 0.4786, 0.8229, 0.9909], ["O", 0.7677, 0.9654, 0.6345], ["Sc", 0.1108, 0.1715, 0.5291], ["O", 0.6765, 0.2644, 0.1242], ["Hf", 0.3809, 0.9482, 0.6407], ["Sc", 0.7671, 0.3264, 0.9628], ["O", 0.0169, 0.9307, 0.0133], ["O", 0.1181, 0.014, 0.2782], ["O", 0.4051, 0.1281, 0.1877], ["O", 0.9081, 0.1887, 0.194], ["O", 0.938, 0.2299, 0.4379], ["O", 0.4265, 0.7803, 0.7342], ["O", 0.3584, 0.8629, 0.271], ["Sc", 0.1723, 0.8891, 0.4471], ["Hf", 0.8516, 0.8316, 0.0013], ["O", 0.6201, 0.6888, 0.3475], ["O", 0.1189, 0.5495, 0.4526], ["O", 0.0701, 0.7791, 0.5696], ["Hf", 0.0965, 0.6115, 0.6447], ["O", 0.2682, 0.9514, 0.0379], ["O", 0.2554, 0.0481, 0.5426], ["O", 0.2105, 0.2754, 0.3921], ["O", 0.5936, 0.9201, 0.2612], ["Hf", 0.4407, 0.9446, 0.1266], ["Sc", 0.0525, 0.3257, 0.8254], ["O", 0.5894, 0.0421, 0.0588], ["O", 0.9014, 0.6995, 0.8881], ["O", 0.3899, 0.6031, 0.9108], ["O", 0.5189, 0.987, 0.4946], ["O", 0.8008, 0.9471, 0.406], ["Sc", 0.0703, 0.6338, 0.9436], ["O", 0.9532, 0.321, 0.991], ["Hf", 0.7954, 0.3371, 0.2772], ["O", 0.4233, 0.543, 0.4489], ["Sc", 0.7478, 0.6118, 0.5054], ["O", 0.7048, 0.2301, 0.5984], ["O", 0.1617, 0.4667, 0.9866], ["O", 0.2369, 0.2755, 0.818], ["O", 0.4748, 0.6224, 0.1466], ["O", 0.1245, 0.7695, 0.3138], ["Sc", 0.4477, 0.6045, 0.6333], ["Hf", 0.3204, 0.5328, 0.0861], ["Sc", 0.7503, 0.8079, 0.2661], ["Hf", 0.3175, 0.7873, 0.8921], ["O", 0.8432, 0.9494, 0.1695], ["Hf", 0.264, 0.4545, 0.3887], ["O", 0.0182, 0.5188, 0.798], ["O", 0.2652, 0.5397, 0.6609], ["O", 0.8267, 0.3631, 0.7669], ["O", 0.4638, 0.4272, 0.7077], ["O", 0.8084, 0.73, 0.6478], ["Hf", 0.5383, 0.53, 0.2874], ["O", 0.9911, 0.7059, 0.1234], ["Sc", 0.937, 0.0636, 0.3369], ["O", 0.6859, 0.4702, 0.2144]]}, "structure_after_r2scan": {"lattice_angstrom": [[10.791, 0.251, -0.387], [0.251, 10.662, -0.067], [-0.387, -0.067, 11.13]], "sites_fractional": [["O", 0.4386, 0.1209, 0.9651], ["Sc", 0.5829, 0.6539, 0.9849], ["O", 0.8028, 0.1136, 0.9817], ["O", 0.1979, 0.5138, 0.2181], ["Sc", 0.1553, 0.8461, 0.1508], ["Sc", 0.3389, 0.4351, 0.8164], ["O", 0.737, 0.4344, 0.4179], ["Sc", 0.632, 0.3435, 0.7021], ["O", 0.7399, 0.9038, 0.8809], ["O", 0.9602, 0.4455, 0.242], ["Hf", 0.6734, 0.0671, 0.4863], ["O", 0.8693, 0.6864, 0.3654], ["O", 0.7167, 0.739, 0.0987], ["O", 0.7012, 0.5061, 0.634], ["O", 0.1417, 0.7207, 0.8021], ["Hf", 0.8009, 0.562, 0.7927], ["Hf", 0.6174, 0.06, 0.8981], ["Hf", 0.6691, 0.8334, 0.7168], ["O", 0.3292, 0.8164, 0.494], ["Hf", 0.9852, 0.119, 0.0348], ["O", 0.6358, 0.6811, 0.8084], ["O", 0.011, 0.023, 0.5093], ["Sc", 0.7301, 0.0918, 0.1623], ["Hf", 0.2568, 0.109, 0.9006], ["O", 0.6252, 0.2376, 0.8456], ["O", 0.7078, 0.4952, 0.928], ["O", 0.5565, 0.7668, 0.5748], ["O", 0.4201, 0.3993, 0.2432], ["O", 0.7307, 0.1564, 0.3357], ["Sc", 0.0756, 0.3861, 0.1155], ["Sc", 0.9058, 0.8888, 0.5757], ["O", 0.5364, 0.9811, 0.7469], ["Hf", 0.8613, 0.3498, 0.5717], ["O", 0.283, 0.9714, 0.7884], ["O", 0.3942, 0.3849, 0.9972], ["O", 0.2251, 0.7103, 0.0388], ["O", 0.9316, 0.5193, 0.5579], ["O", 0.1528, 0.2106, 0.1166], ["O", 0.0291, 0.2818, 0.649], ["Sc", 0.2425, 0.1455, 0.269], ["Sc", 0.4724, 0.2607, 0.1068], ["Hf", 0.4803, 0.8276, 0.3931], ["Hf", 0.0235, 0.6256, 0.2935], ["O", 0.0673, 0.1376, 0.8824], ["O", 0.4692, 0.8195, 0.983], ["O", 0.7565, 0.9851, 0.6376], ["Sc", 0.1133, 0.1842, 0.5254], ["O", 0.6568, 0.2601, 0.1071], ["Hf", 0.3842, 0.934, 0.6359], ["Sc", 0.7553, 0.3171, 0.9615], ["O", 0.0134, 0.9319, 0.0346], ["O", 0.115, 0.0253, 0.3008], ["O", 0.4074, 0.1215, 0.2046], ["O", 0.9074, 0.1848, 0.1939], ["O", 0.9373, 0.2525, 0.4288], ["O", 0.3801, 0.7643, 0.7238], ["O", 0.3509, 0.8581, 0.2474], ["Sc", 0.158, 0.8935, 0.4524], ["Hf", 0.8515, 0.8283, 0.0244], ["O", 0.62, 0.6866, 0.3647], ["O", 0.137, 0.5548, 0.4432], ["O", 0.0655, 0.781, 0.5643], ["Hf", 0.0902, 0.6105, 0.639], ["O", 0.2626, 0.9609, 0.0302], ["O", 0.2502, 0.0475, 0.5506], ["O", 0.2251, 0.279, 0.4005], ["O", 0.5827, 0.9189, 0.277], ["Hf", 0.445, 0.9482, 0.1208], ["Sc", 0.0441, 0.3288, 0.8263], ["O", 0.6143, 0.9948, 0.0657], ["O", 0.8851, 0.6944, 0.9024], ["O", 0.3861, 0.6016, 0.9117], ["O", 0.5051, 0.9954, 0.4924], ["O", 0.801, 0.9324, 0.4233], ["Sc", 0.0649, 0.6381, 0.9361], ["O", 0.9468, 0.3238, 0.9916], ["Hf", 0.8159, 0.3421, 0.2779], ["O", 0.4308, 0.5435, 0.4452], ["Sc", 0.7666, 0.6153, 0.5004], ["O", 0.6977, 0.2343, 0.5701], ["O", 0.1552, 0.4689, 0.9806], ["O", 0.2383, 0.2781, 0.8138], ["O", 0.485, 0.6147, 0.1487], ["O", 0.1227, 0.7783, 0.3124], ["Sc", 0.4405, 0.6125, 0.6273], ["Hf", 0.3269, 0.5393, 0.0795], ["Sc", 0.7412, 0.8054, 0.2723], ["Hf", 0.3039, 0.7907, 0.8836], ["O", 0.8473, 0.9355, 0.1966], ["Hf", 0.2782, 0.4563, 0.3797], ["O", 0.0047, 0.5235, 0.7853], ["O", 0.26, 0.5355, 0.6646], ["O", 0.8295, 0.3564, 0.7659], ["O", 0.4763, 0.4418, 0.7095], ["O", 0.8193, 0.7325, 0.649], ["Hf", 0.5644, 0.5188, 0.2916], ["O", 0.998, 0.6983, 0.1186], ["Sc", 0.9261, 0.0599, 0.3423], ["O", 0.6996, 0.4688, 0.194]]}, "run_times": ["r²SCAN and HSE06 on the channel's crystal in our DFT code (8 atoms): 15 s on 16 vCPUs (AMD EPYC).", "melt, quench and vibrations of the glass with PET-MAD, 6 runs (99 atoms): 1,914 to 2,050 s each on 4 vCPUs (AMD EPYC).", "r²SCAN relaxation of the glass in our DFT code, 6 runs (99 atoms): 105 to 473 s each on 16 vCPUs (AMD EPYC, Intel Xeon).", "levels of the glass in our DFT code, once with HSE06 and twice with dielectric-dependent PBE0, 6 runs (99 atoms): 345 to 867 s each on 16 vCPUs (AMD EPYC, Intel Xeon).", "melt and quench of the insulator on the channel with PET-MAD, 10 runs (221 atoms): 519 to 1,224 s each on 16 vCPUs (AMD EPYC, Intel Xeon).", "r²SCAN relaxation of the stack in our DFT code, 10 runs (221 atoms): 170 to 660 s each on 16 vCPUs (AMD EPYC, Intel Xeon)."]}